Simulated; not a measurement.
{"formula": "Co3RhSb4", "space_group": "P2/m", "property": "electric field gradients and quadrupole couplings", "method": {"name": "r²SCAN", "program": "dft", "known_error": "In our tests on 74 crystals, none a known magnet or with a U, 83 quadrupole couplings lay typically 10% from the measured ones, but small ones can be far off, and in four salts with nearly degenerate d orbitals Fe's Mössbauer splittings were mostly 1.6 to 3 times too large."}, "notes": ["The gradients are for atoms at rest. Vzz is the tensor's principal value of largest size. A coupling is the size of eQVzz/h, for the isotope's tabulated quadrupole moment Q (Stone, IAEA, INDC(NDS)-0833, 2021). A site's number counts its element's sites in the structure's order.", "Spin–orbit coupling is left out, which can move the gradients at and beside Sb. In our tests it moved some heavy elements' by next to nothing, and Bi's in Bi₂Se₃ by over half.", "The gradients are those of the magnetic state, whose order, uneven filling of the orbitals or slight distortion can give a site a gradient or an asymmetry that the structure's symmetry forbids. Where it makes a site's atoms differ, the largest is given. An NQR line leaves out the hyperfine field of that order, which would split it.", "The remaining notes are on the crystal's structure and ground state.", "r²SCAN puts the magnetic metals Cr, Fe and Co too low in energy beside many of their compounds, so one that has been made can seem unstable, most of all where that element is among its competing phases.", "r²SCAN can give a metal moments that are too large, or that the real one lacks, and can choose the wrong order."], "caution": "Some of these results are doubtful; see the notes after them.", "structure": {"cell": {"a": 5.279, "b": 3.905, "c": 6.76, "beta": 89.99}, "sites": [["Co", "1a", 0, 0, 0], ["Co", "1d", 0.5, 0, 0], ["Co", "1f", 0, 0.5, 0.5], ["Rh", "1h", 0.5, 0.5, 0.5], ["Sb", "2m", 0.2362, 0, 0.6709], ["Sb", "2n", 0.2456, 0.5, 0.1616]], "relaxed_in": "r²SCAN", "starting_structure": "a calculated one from the Open Quantum Materials Database"}, "values": {"sites": {"Co1": {"Vzz_1e21_V_per_m2": -0.44, "asymmetry": 0.87, "isotope": "59Co", "quadrupole_coupling_size_MHz": 4.45, "highest_NQR_line_MHz": 0.876}, "Co2": {"Vzz_1e21_V_per_m2": -0.59, "asymmetry": 0.51, "isotope": "59Co", "quadrupole_coupling_size_MHz": 5.98, "highest_NQR_line_MHz": 1.25}, "Co3": {"Vzz_1e21_V_per_m2": -2.25, "asymmetry": 0.29, "isotope": "59Co", "quadrupole_coupling_size_MHz": 22.8, "highest_NQR_line_MHz": 4.85}, "Rh": {"Vzz_1e21_V_per_m2": -6.07, "asymmetry": 0.06}, "Sb1": {"Vzz_1e21_V_per_m2": 9.56, "asymmetry": 0.38, "Vzz_axis": "along a", "isotope": "121Sb", "quadrupole_coupling_size_MHz": 125, "highest_NQR_line_MHz": 36.6}, "Sb2": {"Vzz_1e21_V_per_m2": 10.7, "asymmetry": 0.38, "Vzz_axis": "along a", "isotope": "121Sb", "quadrupole_coupling_size_MHz": 141, "highest_NQR_line_MHz": 41.1}}}, "ground_state": {"method": "r²SCAN", "program": "dft", "energy_above_hull_meV_per_atom": 106, "magnetic_order": "antiferromagnetic"}, "notes_on_the_results": {"notes": ["By Löwdin's projections, Sb1's p orbital along the axis of Vzz holds 1.08 electrons, and the two across it 1.15 each on average; Sb2's p orbital along the axis of Vzz holds 1.09 electrons, and the two across it 1.17 each on average. These counts move charge from anions to cations, so they compare only between sites with like neighbours, and to about 0.03 electron. In our tests an imbalance of under 0.2 electron followed the gradient poorly.", "At Co1, Co2, Co3 and Rh, a coarser mesh of k-points may change the gradient by up to a quarter, or by 0.04 × 10²¹ V/m² where it is small.", "Where the asymmetry is near 1, Vzz's sign and axis say little."]}, "run_times": {"this_property": ["r²SCAN single point with electric field gradients, 2 runs (16 atoms, spin-polarised): 3.8 min (392 k-points) and 7.1 min (672 k-points) on 16 vCPUs (AMD EPYC).", "r²SCAN single point (16 atoms, 320 k-points, spin-polarised): 3.9 min on 16 vCPUs (AMD EPYC).", "Together these used 4.0 vCPU-hours."]}}